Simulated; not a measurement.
{"formula": "Cr4As3", "space_group": "Cm", "property": "orbital make-up of the electronic states", "method": {"name": "r²SCAN, with Löwdin's projections of the states", "program": "our DFT code", "known_error": "In our tests on 61 crystals, our DFT code and VASP agreed within 0.05 eV on a centre and 1 point on a share nine times in ten, but another choice of orbitals often changes a share by 10 to 60% of itself, and typically moves a centre by 0.1 eV, or by 0.3 for an early metal's d and 0.7 for a metal's p."}, "notes": ["Our DFT code projects the states on free atoms' orbitals, made orthogonal by Löwdin's method, and our own script averages over energy, so counts and shares are approximate.", "A shell's centre is the mean energy of the middle 80% of its filled states, over all its element's atoms, and its marks are the means around their 10% and 90% points. Its count includes its share of the bonds, so a formally empty shell has one too.", "Energies are from the Fermi level, and states are counted down to −17 eV. A shell may have gaps between its marks, so its centre is a mean and needn't be a level. Weight in a distant band can pull a mark far out, and the centre too.", "Densities of states are of both spins, and are converged to about 5%, except beside narrow peaks and in dips. Those at the Fermi level are averaged over about 0.1 eV, so beside a steep edge they take in its tail.", "The rest of the states lies in shells that aren't named, such as most elements' outer s, or in no orbital, as between the atoms. Most metals' empty p shells aren't projected on, so their neighbours' counts and shares take in part of that weight.", "The remaining notes are on the crystal's structure and ground state.", "r²SCAN puts the magnetic metals Cr, Fe and Co too low in energy beside many of their compounds, so one that has been made can seem unstable, most of all where that element is among its competing phases.", "r²SCAN can give a metal moments that are too large, or that the real one lacks, and can choose the wrong order.", "r²SCAN's large moments on Cr made several metals' volumes over 5% too large in our tests."], "caution": "The crystal's structure or ground state is in some doubt; see the notes after the results.", "structure": {"cell": {"a": 13.219, "b": 3.666, "c": 9.671, "beta": 103.64}, "sites": [["Cr", "2a", 0, 0, 0], ["Cr", "2a", 0.0008, 0, 0.5097], ["Cr", "2a", 0.223, 0, 0.654], ["Cr", "2a", 0.3509, 0, 0.0442], ["Cr", "2a", 0.4364, 0, 0.7728], ["Cr", "2a", 0.5667, 0, 0.214], ["Cr", "2a", 0.6565, 0, 0.9545], ["Cr", "2a", 0.7757, 0, 0.3352], ["As", "2a", 0.0716, 0, 0.7779], ["As", "2a", 0.1889, 0, 0.1516], ["As", "2a", 0.3605, 0, 0.5064], ["As", "2a", 0.6364, 0, 0.4847], ["As", "2a", 0.8137, 0, 0.8389], ["As", "2a", 0.936, 0, 0.2311]], "relaxed_in": "r²SCAN", "starting_structure": "a measured one from the Crystallography Open Database"}, "values": {"filled_shells": {"Cr 3d": {"electrons_per_atom": 5.0, "centre_eV": -2.4, "lower_mark_eV": -4.8, "upper_mark_eV": -0.8}, "As 4s": {"electrons_per_atom": 1.6, "centre_eV": -11.72, "lower_mark_eV": -12.7, "upper_mark_eV": -8.5}, "As 4p": {"electrons_per_atom": 3.9, "centre_eV": -3.8, "lower_mark_eV": -5.9, "upper_mark_eV": -1.4}}, "states_at_the_fermi_level_per_eV_per_atom": 0.36, "mean_states_per_eV_per_atom_in_ranges_from_the_fermi_level": {"−1.5 to 0 eV": 0.62, "−0.3 to 0 eV": 0.4, "0 to 0.3 eV": 0.52, "0 to 1.5 eV": 0.6}, "shares_at_the_fermi_level_percent": {"Cr 3d": 73, "As 4p": 20, "As 4s": 2, "the rest": 5}, "states_at_the_fermi_level_per_eV_per_atom_of_its_element": {"Cr 3d": 0.46, "As 4s": 0.02, "As 4p": 0.17}}, "ground_state": {"method": "r²SCAN", "program": "our DFT code", "energy_above_hull_meV_per_atom": 40, "magnetic_order": "antiferromagnetic"}, "notes_on_the_results": {"notes": ["Within 1.5 eV of the Fermi level the density of states, per eV and atom and averaged over about 0.1 eV, is highest (1.18) at −1.45 eV. Within 1.5 eV of the Fermi level it is lowest (0.35) at −0.05 eV.", "The remaining notes are on the crystal's structure and ground state.", "Its volume ends 7% larger than in the measured structure from which it began, which is beyond the usual error.", "Against the structure on which the magnetic orders were first compared, the lowest one's relaxation strains the crystal by up to 3.5% and shifts atoms by up to 0.11 Å."]}, "run_times": {"this_property": ["Our DFT code, r²SCAN single point with density of states (28 atoms, 10×10×10 k-mesh, 19×19×19 k-mesh for the density of states, spin-polarised): 40 min on 32 vCPUs (AMD EPYC)."]}}